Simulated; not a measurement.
{"formula": "BiGaTeO6", "space_group": "P312", "property": "point defect", "of": {"defect": "interstitial H"}, "method": {"name": "HSE06 supercell at one k-point, with the atoms held where r²SCAN left them after a search in PBEsol, and corrected for its size", "program": "VASP 6.6.1, with our DFT code for the band gap and the permittivities, and pydefect 0.10.1 for the correction", "known_error": "This sort of defect wasn't checked systematically, but donors' levels deeper than 0.1 eV were 0.3 eV from measured ones on average, and anion vacancies' 0.5 eV."}, "notes": ["Charges from +1 to −1 were calculated, in a supercell of 72 atoms whose images lie 10.0 Å apart. There, at one mean-value k-point, away from Γ, VASP relaxed ten defect structures with PBEsol, and then, with r²SCAN, the best at each charge that the defect held. A relaxation stops, often at its first step in the second functional, once it is predicted to gain under 4 meV more in the first or 8 meV in the second, and that gain is counted. One that runs out of steps may have up to 50 meV left. The size correction (after Kumagai and Oba) uses a static permittivity of 22 to 29 by axis.", "Only its likeliest places were calculated, so a lower one may have been missed. Only the nearest neighbours are listed, so longer bonds may be left out.", "In such a compound of Bi, HSE06's gap may be too wide as well as too narrow, and the levels' depths err with it.", "The remaining notes are on the crystal's structure and ground state.", "With spin–orbit coupling a gap in r²SCAN is usually too narrow, so it needn't be nearer the real one than the gap without."], "structure": {"cell": {"a": 5.163, "c": 5.01}, "sites": [["Bi", "1a", 0, 0, 0], ["Ga", "1d", "1/3", "2/3", 0.5], ["Te", "1f", "2/3", "1/3", 0.5], ["O", "6l", 0.3741, 0.0073, 0.2854]], "relaxed_in": "r²SCAN", "starting_structure": "a calculated one from the Open Quantum Materials Database"}, "values": {"host_band_gap_eV": 3.58, "stable_charges": [1, -1], "transition_levels": [{"charges": "+1/-1", "above_valence_band_eV": 2.45, "below_conduction_band_eV": 1.14}]}, "ground_state": {"method": "r²SCAN", "program": "our DFT code", "energy_above_hull_meV_per_atom": 0, "magnetic_order": "none"}, "notes_on_the_results": {"notes": ["VASP then ran HSE06 on three of the defect's structures and on the perfect cell, with the atoms held. Those are the states that were stable in r²SCAN or might become so, and the hybrid hasn't tested any other charge. The valence-band top is the perfect cell's highest level, moved by r²SCAN's step from its k-point to the true top, and the gap of 3.6 eV is HSE06's by our DFT code. These values leave out spin–orbit coupling, which narrows the ground state's gap by 0.53 eV.", "As the Fermi level rises through the gap, the defect's charge goes from +1 to −1. (+1/−1) lies 2.45 eV above the valence-band top and 1.14 eV below the conduction-band bottom. It takes more than one electron at once (negative U), and there the charge 0 lies 0.36 eV higher.", "Counting from the valence-band top, the study from r²SCAN's energies, in the same gap, has (+1/−1) at 2.44 eV.", "At a charge of +1, it has 1 O at 1.03 Å. At a charge of −1, it has 1 O at 0.98 Å, and one O atom has moved 0.9 Å towards it.", "The remaining notes are on the crystal's structure and ground state.", "Without spin–orbit coupling, a wide gap in r²SCAN of an oxide of Bi is typically within about 10% of the measured edge of absorption."]}, "run_times": {"this_property": ["Our DFT code, r²SCAN single point (9 atoms, 96 k-points): 7 s on 4 vCPUs (AMD EPYC).", "Our DFT code, HSE06 single point with band energies (9 atoms, 96 k-points, bands at 3 k-points): 39 s on 16 vCPUs (AMD EPYC).", "Our DFT code, r²SCAN single point with band energies (9 atoms, 6×6×6 k-mesh, bands at 4 k-points): 10 s on 4 vCPUs (AMD EPYC).", "Our DFT code, r²SCAN DFPT Γ-point phonons, permittivity and Born charges with their ground state (9 atoms, 96 k-points, further k-points of its own for the field's response): 17 s on 16 vCPUs (AMD EPYC).", "pydefect, finite-size charge corrections, 12 runs: 2 to 3 s each on 4 vCPUs, summing to 32 s.", "Its runs, timed or not, include those on the perfect crystal, and the semilocal search for the defect's structures."]}}